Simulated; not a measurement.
{"formula": "TlBiMg2O6", "space_group": "R3", "property": "refractive index and optical absorption", "method": {"name": "r²SCAN by independent particles, moved to HSE06's gap, without excitons, local fields, phonons or spin–orbit coupling", "program": "dft", "known_error": "In our tests on 54 crystals with direct gaps over 1.2 eV, it missed the refractive index measured below the gap by 3% on average, while Abbe numbers were about a quarter too high, and absorption near the edge was often only half the measured."}, "notes": ["If p, d or f levels of Tl and Bi form a band edge, spin–orbit coupling mixes them, which can brighten a weak or forbidden transition, though not one that parity forbids, and can shrink the spread between polarisations.", "The onsets share the error of HSE06's gap. In our tests on 150 semiconductors to which it gave 1 to 4 eV, HSE06 missed the measured gap by 0.3 eV on average, and was up to about 1 eV too narrow in ionic ones.", "The remaining notes are on the crystal's structure and ground state.", "The gap in r²SCAN is typically 20 to 30% too narrow, by our tests."], "caution": "Some of these results are doubtful; see the notes after them.", "structure": {"cell": {"a": 5.401, "c": 14.38}, "sites": [["Tl", "3a", 0, 0, 0], ["Bi", "3a", 0, 0, 0.486], ["Mg", "3a", 0, 0, 0.2769], ["Mg", "3a", 0, 0, 0.7823], ["O", "9b", 0.0089, 0.6966, 0.878], ["O", "9b", 0.0278, 0.3951, 0.0485]], "relaxed_in": "r²SCAN", "starting_structure": "a calculated one from the Alexandria database"}, "values": {"refractive_index_at_long_wavelengths": 2.22, "electronic_permittivity": 4.93, "refractive_index_at_589_nm": 2.44, "refractive_index_at_589_nm_by_polarisation": {"across c": 2.48, "along c": 2.36}, "birefringence_at_long_wavelengths": 0.094, "birefringence_at_589_nm": 0.123, "abbe_number": null, "onset_of_direct_absorption_at_1_per_μm_eV": 2.22, "onset_above_band_gap_eV": 0.22, "onset_of_direct_absorption_at_10_per_μm_eV": 2.89, "direct_absorption_at_589_nm_per_μm": 0.63, "efficiency_of_an_ideal_solar_cell_0.5_μm_thick_by_direct_absorption_percent": 17.0}, "ground_state": {"method": "r²SCAN", "program": "dft", "energy_above_hull_meV_per_atom": 0, "magnetic_order": "none"}, "notes_on_the_results": {"notes": ["Every transition is moved up by 0.77 eV, which makes the least direct gap 2.04 eV, as in HSE06. The band gap in HSE06 is 1.99 eV, and without phonons nothing is absorbed between the two.", "The transition across r²SCAN's least direct gap, at Γ, is weak: its Kane energy 2|p|²/m is 0.51 eV, as a mean over polarisations (0.76 across c and 0.00 along c). That is summed over the 2 transitions within about 0.03 eV of the lowest. The first transition at that point whose mean Kane energy is 1 eV or more lies 0.41 eV higher.", "Some polarisation reaches 1 per μm at 2.12 eV, and at 2.43 eV all of them do, a spread of 0.31 eV. By axis, it is first reached at 2.12 eV across c and 2.43 eV along c.", "Up to 9 eV, the mean ε₂, smoothed by 0.1 eV, has peaks of 4.2 at 4.0 eV, 4.9 at 5.3 eV and 3.2 at 7.4 eV.", "Light of 589 nm lies above the direct gap, so the index there is the real part of a complex one, which we haven't tested and which can change fast with the wavelength. The mean index rises by 0.2474 from 656 to 486 nm, for an Abbe number of 5.8, which doesn't count, since the crystal absorbs at or near those wavelengths.", "Sunlight (AM1.5G) offers 14.7 mA/cm² above the band gap of 1.99 eV, of which a film 500 nm thick on a mirror, with no reflection at its front, absorbs 10.9. With only the radiative loss of a perfect absorber with that gap, a film's efficiency would be 17.0%."]}, "run_times": {"this_property": ["HSE06 single point with band energies (10 atoms, 5×5×5 k-mesh, bands at 4 k-points): 43 s on 16 vCPUs (Intel Xeon).", "r²SCAN single point with independent-particle optics (10 atoms, 5×5×5 k-mesh, 70 bands, k·p interpolation between the k-points): 30 s on 4 vCPUs (Intel Xeon).", "r²SCAN single point with independent-particle optics (10 atoms, 5×5×5 k-mesh, 1 k-point for the optics, 14 empty bands): 15 s on 4 vCPUs (Intel Xeon).", "Together these used 14 vCPU-minutes."]}}